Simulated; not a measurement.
{"formula": "NbB2", "space_group": "P6/mmm", "property": "lattice thermal conductivity", "of": {"temperature_K": 600}, "method": {"name": "the phonons' Boltzmann equation with three-phonon, four-phonon and isotope scattering but none by electrons, and wave-like tunnelling between branches, on forces from r²SCAN", "program": "The DFT code, phono3py 4.13 and FourPhonon 1.3, with our own scripts for the force constants", "known_error": "In our test on six metals, against the lattice's part in published calculations that have the electrons' scattering, three came within 15% and three were about 2 to 4 times too high, and four carbides and nitrides that we checked for their high values were 4 to 9 times too high."}, "notes": ["The conductivity is a mean over directions, for the perfect lattice as it is at 0 K, whether or not that survives to this temperature.", "The force constants were fitted to the forces in 78 randomly displaced supercells, without the long-range forces of Born charges, which need a gap.", "In r²SCAN the crystal has no gap, or one of under 0.1 eV. Heat that electrons carry, which is most of a good metal's, is left out, and so is their scattering of phonons. In our test, InAs, InSb and black phosphorus, whose calculated gaps are under 0.1 eV, came within 13% of their measured conductivities. Cu, TiC and θ-TaN came within 15% of the lattice's part in published calculations that have that scattering, but W was 4 times as high. Al was about 2 to 3.5 times as high as published even without it.", "The strongest bonds set the cubic forces' share, which says little of a loosely held atom.", "The carriers' medians are weighted by the heat that each mode carries, and that of the free path needn't be the product of the other two. These medians follow whichever modes still carry the heat, so more scattering can raise them.", "Branches are counted from the lowest at each wavevector.", "The phonons' mesh has 6,137 wavevectors, and a listed mode's share of the heat is that of all its equivalent wavevectors together. The modes nearest Γ also stand for the longer waves that the mesh misses, so their shares, and those of the lowest frequencies, depend on the mesh.", "Tunnelling between branches is in the conductivity, and is left out of the shares of the heat and of the medians. Tunnelling isn't calculated again for any figure in grains, with one isotope or without four-phonon scattering.", "The grains' walls are taken to scatter every phonon.", "The heat capacity and the diffusivity too are the vibrations' alone.", "The supercells' electrons are smeared by 0.2 eV, which weakens any anomaly that comes from the Fermi surface.", "Wavevectors q are in the reciprocal axes of the conventional cell."], "caution": "Some of these results are doubtful; see the notes after them.", "structure": {"cell": {"a": 3.103, "c": 3.322}, "sites": [["Nb", "1a", 0, 0, 0], ["B", "2d", "1/3", "2/3", 0.5]], "relaxed_in": "r²SCAN", "starting_structure": "a calculated one from the Materials Project"}, "values": {"conductivity_W_per_m_K": 29, "conductivity_by_axis_W_per_m_K": {"a": 33, "b": 33, "c": 21}, "isotopically_pure_conductivity_W_per_m_K": 31, "conductivity_in_100_nm_grains_W_per_m_K": 19, "lattice_thermal_diffusivity_mm2_per_s": 7.3, "isochoric_heat_capacity_MJ_per_m3_K": 3.96, "heat_carriers": {"median_free_path_nm": 48, "median_speed_km_per_s": 4.0, "median_lifetime_ps": 12, "percent_of_heat_capacity_that_carries_half_the_heat": 2.6}, "frequency_below_which_heat_is_carried_cm-1": {"50%": 151, "90%": 470}, "percent_of_heat_by_frequency_cm-1": {"0 to 100": 18, "100 to 200": 63, "200 to 300": 7, "300 to 400": 0, "400 to 500": 4, "500 to 600": 4, "over 600": 4}, "percent_of_heat_by_branch": {"1": 30, "2": 25, "3": 32, "4": 3, "5": 2, "6": 2, "7 to 9": 5}, "modes_that_carry_the_most_heat": [{"branch": 3, "at": "q = (1/19, 0, 0)", "equivalent_wavevectors": 6, "frequency_cm-1": 60, "speed_km_per_s": 8.9, "lifetime_ps": 42, "percent_of_heat": 3.2}, {"branch": 3, "at": "q = (1/19, 0, 2/17)", "equivalent_wavevectors": 12, "frequency_cm-1": 108, "speed_km_per_s": 7.0, "lifetime_ps": 24, "percent_of_heat": 1.6}, {"branch": 3, "at": "q = (1/19, 0, 1/17)", "equivalent_wavevectors": 12, "frequency_cm-1": 78, "speed_km_per_s": 8.3, "lifetime_ps": 13, "percent_of_heat": 1.5}, {"branch": 3, "at": "q = (2/19, 1/19, 1/17)", "equivalent_wavevectors": 24, "frequency_cm-1": 151, "speed_km_per_s": 6.4, "lifetime_ps": 15, "percent_of_heat": 1.5}, {"branch": 3, "at": "q = (1/19, 1/19, 1/17)", "equivalent_wavevectors": 12, "frequency_cm-1": 112, "speed_km_per_s": 7.7, "lifetime_ps": 18, "percent_of_heat": 1.4}, {"branch": 3, "at": "q = (2/19, 0, 1/17)", "equivalent_wavevectors": 12, "frequency_cm-1": 124, "speed_km_per_s": 7.3, "lifetime_ps": 20, "percent_of_heat": 1.3}, {"branch": 1, "at": "q = (1/19, 0, 1/17)", "equivalent_wavevectors": 12, "frequency_cm-1": 43, "speed_km_per_s": 4.8, "lifetime_ps": 33, "percent_of_heat": 1.2}, {"branch": 3, "at": "q = (0, 0, 1/17)", "equivalent_wavevectors": 2, "frequency_cm-1": 46, "speed_km_per_s": 7.6, "lifetime_ps": 65, "percent_of_heat": 1.1}], "heat_capacity_weighted_anharmonic_linewidth_percent_of_frequency": 1.1, "cubic_forces_at_classical_thermal_displacements_percent_of_harmonic": 19, "four_phonon_percent_of_heat_carrying_phonons_scattering": 14, "tunnelling_percent_of_conductivity": 1}, "ground_state": {"method": "r²SCAN", "program": "dft", "energy_above_hull_meV_per_atom": 0, "magnetic_order": "none"}, "notes_on_the_results": {"notes": ["Its phonons live so long that scattering by electrons, which is left out, may well dominate. So the conductivity may be several times too high, and fall too fast with temperature.", "The conductivity would be 19% higher without four-phonon scattering, and 5% lower in the relaxation-time approximation.", "Our own correction for the longest sound waves, which phono3py's mesh samples poorly, gives 5% of the conductivity.", "A separate calculation of its harmonic spectrum, by frozen waves, found no imaginary mode at its own wavevectors."]}, "run_times": {"this_property": ["Drawing of randomly displaced supercells: 1 s on 4 vCPUs (Intel Xeon).", "r²SCAN single point, 76 runs: from 4 s (18 atoms, 108 k-points) to 38 s (30 atoms, 180 k-points) on 16 vCPUs, summing to 14 min.", "r²SCAN single point, 6 runs (18 atoms, 96 k-points): 13 to 24 s each on 4 vCPUs (AMD EPYC), summing to 1.9 min.", "phono3py and FourPhonon, phonon Boltzmann transport with three-phonon scattering and randomly sampled four-phonon processes, after a fit of force constants to given forces (3 atoms, 6,137 three-phonon q-points): 5.2 min on 16 vCPUs (Intel Xeon).", "Together these used 5.2 vCPU-hours."]}}